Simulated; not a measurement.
{"formula": "Cr3AlB4", "space_group": "Pmmm", "property": "optical response and colour of a metal", "method": {"name": "r²SCAN", "program": "dft", "known_error": "In our tests on 21 metals, its reflectance near 633 nm missed the measured one by 4 percentage points in the median, but by 19 to 28 in copper, TiN and AuAl₂, and in an earlier test by 38 in VN."}, "notes": ["The spectrum is that of independent particles, without local fields or spin–orbit coupling. The free electrons' damping isn't calculated, but taken as 0.1 eV. The transitions between bands are smeared by 0.1 eV, and their lifetimes, which would smooth peaks and dips, are left out.", "A reflectance is a flat surface's at normal incidence, and the colour is that of its mirror reflection in daylight. They and ε are means over polarisations. The film is free-standing and has that mean ε, and the sunlight is AM1.5G. The sphere is far smaller than the wavelength, and a value for a range is a mean over photon energy.", "These are the figures of the magnetic order that is given, and can change much with that order. The plasma energy and colour can be far off if the moments are false. Its magnetic order, with its orbitals, has less symmetry than the structure, and so adds to any difference between polarisations. Domains, or warmth, would average that part out.", "The remaining notes are on the crystal's structure and ground state.", "r²SCAN can give a metal moments that are too large, or that the real one lacks, and can choose the wrong order."], "caution": "Some of these results are doubtful; see the notes after them.", "values": {"unscreened_plasma_energy_of_free_electrons_eV": null, "polarisation_of_plasmon_and_onset": "none, as they are those of the mean ε", "lowest_plasmon_eV": null, "interband_onset_eV": null, "reflectance_percent": {"450 nm": 44, "550 nm": 50, "633 nm": 50, "650 nm": 50}, "permittivity_at_633_nm": {"ε1": 4.9, "ε2": 19}, "interband_ε2": {"0.5 eV": 68, "0.75 eV": 62, "1 eV": 35, "1.25 eV": 29, "1.5 eV": 27, "2 eV": 19, "3 eV": 13, "5 eV": 10}, "colour_CIELAB": {"L*": 76, "a*": -2, "b*": 5, "C*": 6}, "sunlight_absorbed_by_an_opaque_piece_percent": 46, "daylight_through_a_10_nm_film_percent": 24, "width_of_hyperbolic_range_eV": 0.0, "absorption_of_a_small_sphere_in_water_um2_per_um3": {"400 to 700 nm": 13, "700 to 1350 nm": 4.6}, "mean_interband_ε2_from_800_to_2500_nm": 44}, "structure": {"cell": {"a": 2.971, "b": 2.923, "c": 8.041}, "sites": [["Cr", "1a", 0, 0, 0], ["Cr", "2r", 0, 0.5, 0.2988], ["Al", "1d", 0.5, 0, 0.5], ["B", "2s", 0.5, 0, 0.2226], ["B", "2t", 0.5, 0.5, 0.1074]], "relaxed_in": "r²SCAN", "starting_structure": "a measured one from the Crystallography Open Database"}, "ground_state": {"method": "r²SCAN", "program": "dft", "energy_above_hull_meV_per_atom": 0, "magnetic_order": "antiferromagnetic", "kind_of_order_is_decided_in_this_method": false}, "notes_on_the_results": {"notes": ["In this method it is a semimetal, whose few free carriers depend on how the Fermi level is smeared. Their plasma energy comes out about 1.3 eV (1.7 along a, 1.5 along b and 0.4 along c), which is too rough to count as a value, and the plasmon gets none either.", "Up to 8 eV, the mean ε₂ of the transitions between bands has a local peak of 81 at 0.6 eV. It is already over 1 at 0.3 eV, the lowest energy that is looked at, so no onset is given.", "At 633 nm, depending on the polarisation, it reflects 48% along a, 50% along b and 51% along c, a contrast of 3 points.", "The absorption of a small sphere of it in water has no strong, clear peak between 0.5 and 5 eV, but rises to 36 μm² per μm³ by 5 eV. The sphere's plasmon needs ε₁ near −3.5 and a small ε₂.", "From 5.78 eV to 6.80 eV, ε₁ is negative for one polarisation and positive for another, and that is the widest of several such stretches. But to count as hyperbolic it has to be larger in size than ε₂ in both, and no such range is 0.05 eV wide. Within that stretch it comes nearest at 6.16 eV, where ε is −0.89 + 9.8i along a, 1.4 + 9.0i along b and −1.3 + 8.5i along c.", "The remaining notes are on the crystal's structure and ground state.", "The magnetic order is undecided, since the lowest states are too close to rank with confidence.", "In its magnetic order, a distortion shifts atoms by up to 0.02 Å, which is averaged out in the structure that is given."]}, "run_times": {"this_property": ["r²SCAN single point with independent-particle optics (16 atoms, 720 k-points, 80 empty bands, spin-polarised): 40 min on 16 vCPUs (AMD EPYC)."]}}